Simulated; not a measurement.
{"formula": "La2NiPd3Ge4", "space_group": "P-4m2", "property": "Bader charges", "method": {"name": "r²SCAN, with Bader's analysis of the density", "program": "our DFT code", "known_error": "In our tests on over 100 crystals, our DFT code's and VASP's mean charges of an element differed by 0.01 e in the median, and by about 0.3 e at most, in perchlorates, where our DFT code's match a calculation with all the electrons."}, "notes": ["Sites are numbered by element in the order of the structure's list, and are given only where an element's atoms differ by 0.05 e or more.", "A Bader charge is not an oxidation state: in a salt it's usually smaller, and in an alloy it also counts how the atoms share the space.", "Our own script averages the atoms' charges, and gives any maximum of the density on a bond between two like atoms of a non-metal or metalloid to those atoms.", "Electrons between the atoms, as in an electride, count as an atom's unless the density has a maximum there."], "values": {"mean_charges_e": {"La": 1.61, "Ni": -0.28, "Pd": -0.8, "Ge": -0.13}, "charges_of_unlike_sites_e": {"Pd1": -0.7, "Pd2": -0.85, "Ge1": -0.03, "Ge2": -0.02, "Ge3": -0.24}, "mean_basin_volumes_Å3": {"La": 21.5, "Ni": 15.3, "Pd": 20.1, "Ge": 17.9}}, "structure": {"cell": {"a": 4.353, "c": 10.029}, "sites": [["La", "2g", 0, 0.5, 0.248], ["Ni", "1a", 0, 0, 0], ["Pd", "1b", 0.5, 0.5, 0], ["Pd", "2g", 0, 0.5, 0.6289], ["Ge", "1c", 0.5, 0.5, 0.5], ["Ge", "1d", 0, 0, 0.5], ["Ge", "2g", 0, 0.5, 0.8801]], "relaxed_in": "r²SCAN", "starting_structure": "a calculated one from the Alexandria database"}, "ground_state": {"method": "r²SCAN", "program": "our DFT code", "energy_above_hull_meV_per_atom": 37, "magnetic_order": "none"}, "run_times": {"this_property": ["Our DFT code, r²SCAN single point with Bader charges (10 atoms, 486 k-points): 50 s on 4 vCPUs (AMD EPYC)."]}}